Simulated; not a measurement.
{"formula": "Rb3NdDy2S6", "space_group": "C2/m", "property": "electric field gradients and quadrupole couplings", "method": {"name": "r²SCAN+rVV10", "program": "our DFT code", "known_error": "In our tests on 74 crystals, 83 quadrupole couplings of various elements lay typically 10% from the measured ones, and within 25% four times in five, though small ones can be far off."}, "notes": ["The gradients are for atoms at rest. Vzz is the tensor's principal value of largest size. A coupling is the size of eQVzz/h, for the isotope's tabulated quadrupole moment Q (Stone, IAEA, INDC(NDS)-0833, 2021). A site's number counts its element's sites in the structure's order.", "Any hyperfine field from the 4f moments of Nd and Dy is left out.", "The remaining notes are on the crystal's structure and ground state.", "Nd and Dy are calculated as trivalent, with their 4f electrons held in the core, so those moments and levels are left out. Their PAW files are pslibrary's, regenerated with an added f projector that was set by agreement with VASP.", "The gap in r²SCAN+rVV10 is usually too narrow, but the 4f levels that are left out, above all Pr's and Tb's, can really lie inside a wide gap, and make the real one narrower still."], "values": {"sites": {"Rb1": {"Vzz_1e21_V_per_m2": -6.55, "asymmetry": 0.02, "Vzz_axis": "at 39° to its shortest bond (to S)", "isotope": "87Rb", "quadrupole_coupling_size_MHz": 21.1, "highest_NQR_line_MHz": 10.6}, "Rb2": {"Vzz_1e21_V_per_m2": -6.46, "asymmetry": 0.0, "Vzz_axis": "at 44° to its shortest bond (to S)", "isotope": "87Rb", "quadrupole_coupling_size_MHz": 20.8, "highest_NQR_line_MHz": 10.4}, "Nd": {"Vzz_1e21_V_per_m2": null}, "Dy": {"Vzz_1e21_V_per_m2": null}, "S1": {"Vzz_1e21_V_per_m2": -0.43, "asymmetry": 0.37, "isotope": "33S", "quadrupole_coupling_size_MHz": 0.729, "highest_NQR_line_MHz": 0.373}, "S2": {"Vzz_1e21_V_per_m2": -0.43, "asymmetry": 0.31, "isotope": "33S", "quadrupole_coupling_size_MHz": 0.716, "highest_NQR_line_MHz": 0.364}}}, "structure": {"cell": {"a": 7.084, "b": 12.269, "c": 7.976, "beta": 107.23}, "sites": [["Rb", "2a", 0, 0, 0], ["Rb", "4g", 0, 0.335, 0], ["Nd", "2d", 0, 0.5, 0.5], ["Dy", "4h", 0, 0.1668, 0.5], ["S", "4i", 0.2229, 0, 0.6954], ["S", "8j", 0.2365, 0.3289, 0.6959]], "relaxed_in": "r²SCAN+rVV10", "starting_structure": "a calculated one from the Alexandria database"}, "ground_state": {"method": "r²SCAN+rVV10", "program": "our DFT code", "energy_above_hull_meV_per_atom": 3, "magnetic_order_without_4f_moments": "none"}, "notes_on_the_results": {"notes": ["In 10²¹ V/m², Vzz comes out as +5.79 (asymmetry 0.02) at Nd and +3.84 (asymmetry 0.02) at Dy. That isn't given as a value, since the 4f electrons are frozen as a round shell, which leaves out their own gradient."]}, "run_times": {"this_property": ["Our DFT code, r²SCAN+rVV10 single point with electric field gradients (12 atoms, 108 k-points): 9 s on 16 vCPUs (Intel Xeon)."]}}